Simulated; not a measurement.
{"formula": "Nb2Ni2Pt", "space_group": "P4/mbm", "property": "orbital make-up of the electronic states", "method": {"name": "r²SCAN, with Löwdin's projections of the states", "program": "our DFT code", "known_error": "In our tests on 61 crystals, our DFT code and VASP agreed within 0.05 eV on a centre and 1 point on a share nine times in ten, but another choice of orbitals often changes a share by 10 to 60% of itself, and typically moves a centre by 0.1 eV, or by 0.3 for an early metal's d and 0.7 for a metal's p."}, "notes": ["Our DFT code projects the states on free atoms' orbitals, made orthogonal by Löwdin's method, and our own script averages over energy, so counts and shares are approximate.", "A shell's centre is the mean energy of the middle 80% of its filled states, over all its element's atoms, and its marks are the means around their 10% and 90% points. Its count includes its share of the bonds, so a formally empty shell has one too.", "Energies are from the Fermi level, and states are counted down to −12 eV, or −17 for Nb 4d. A shell may have gaps between its marks, so its centre is a mean and needn't be a level. Weight in a distant band can pull a mark far out, and the centre too.", "Densities of states are of both spins, and are converged to about 5%, except beside narrow peaks and in dips. Those at the Fermi level are averaged over about 0.1 eV, so beside a steep edge they take in its tail.", "The rest of the states lies in shells that aren't named, such as most elements' outer s, or in no orbital, as between the atoms. Most metals' empty p shells aren't projected on, so their neighbours' counts and shares take in part of that weight.", "These states are calculated without spin–orbit coupling, which would split Pt 5d."], "structure": {"cell": {"a": 6.623, "c": 3.274}, "sites": [["Nb", "4g", 0.175, 0.675, 0], ["Ni", "4h", 0.3734, 0.8734, 0.5], ["Pt", "2b", 0, 0, 0.5]], "relaxed_in": "r²SCAN", "starting_structure": "a calculated one from the Alexandria database"}, "values": {"filled_shells": {"Nb 4d": {"electrons_per_atom": 4.3, "centre_eV": -2.97, "lower_mark_eV": -5.5, "upper_mark_eV": -0.6}, "Ni 3d": {"electrons_per_atom": 8.7, "centre_eV": -2.76, "lower_mark_eV": -4.5, "upper_mark_eV": -1.3}, "Pt 5d": {"electrons_per_atom": 8.9, "centre_eV": -4.06, "lower_mark_eV": -5.5, "upper_mark_eV": -1.8}}, "states_at_the_fermi_level_per_eV_per_atom": 0.7, "mean_states_per_eV_per_atom_in_ranges_from_the_fermi_level": {"−1.5 to 0 eV": 0.8, "−0.3 to 0 eV": 0.59, "0 to 0.3 eV": 0.9, "0 to 1.5 eV": 0.8}, "shares_at_the_fermi_level_percent": {"Nb 4d": 51, "Ni 3d": 24, "Pt 5d": 8, "the rest": 17}, "states_at_the_fermi_level_per_eV_per_atom_of_its_element": {"Nb 4d": 0.9, "Ni 3d": 0.42, "Pt 5d": 0.29}}, "ground_state": {"method": "r²SCAN", "program": "our DFT code", "energy_above_hull_meV_per_atom": 46, "magnetic_order": "none"}, "notes_on_the_results": {"notes": ["Within 1.5 eV of the Fermi level the density of states, per eV and atom and averaged over about 0.1 eV, is highest (1.39) at +0.40 eV. It stays above half of that from −0.03 to +0.72 eV. Within 1.5 eV of the Fermi level it is lowest (0.37) at +1.00 eV."]}, "run_times": {"this_property": ["Our DFT code, r²SCAN single point with density of states (10 atoms, 396 k-points, 2,000-point k-mesh for the density of states): 23 s on 16 vCPUs (Intel Xeon)."]}}